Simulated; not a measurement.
{"formula": "Cd2ZnTe2Se", "space_group": "Cmc2_1", "property": "dielectric response", "method": {"name": "r²SCAN perturbation theory for the field, and r²SCAN+rVV10 finite displacements for the vibrations, at 0 K", "program": "dft", "known_error": "In our tests against measurements, in r²SCAN, electronic permittivities of main-group and closed-shell compounds were typically 4% too high (65 crystals), and static ones under 20 were 4% off (85, mostly measured at room temperature)."}, "notes": ["In our tests on crystals that have gaps under 1.5 eV and no Pb or Bi, the electronic permittivity was up to 40% off.", "The indices and the reflectance, at normal incidence, hold well below the gap and above the vibrations, and the polarisability is by Clausius and Mossotti's relation. A single permittivity is a mean over directions, and the single index and the reflectance follow from the mean electronic permittivity. The principal indices are listed lowest first, and the birefringence is their spread.", "Tensors have x along a and y in the plane of a and b, and a Born tensor is that of the atom at its site's listed position, with a row for each direction of the field.", "The listed frequencies are harmonic, at Γ and transverse, with each degenerate set given once. Stability away from Γ wasn't calculated.", "The static permittivity is for a cell that keeps its shape, so it leaves out any part from a piezoelectric strain.", "The values leave out spin–orbit coupling.", "The remaining notes are on the crystal's structure and ground state.", "The gap in r²SCAN+rVV10 is typically 20 to 30% too narrow, by our tests.", "With spin–orbit coupling a gap in r²SCAN+rVV10 is usually too narrow, so it needn't be nearer the real one than the gap without."], "caution": "Some of these results are doubtful; see the notes after them.", "structure": {"cell": {"a": 13.283, "b": 7.594, "c": 7.158}, "sites": [["Cd", "8b", 0.1564, 0.1779, 0], ["Zn", "4a", 0, 0.3558, 0.4768], ["Te", "8b", 0.1562, 0.1794, 0.6063], ["Se", "4a", 0, 0.3562, 0.1321]], "relaxed_in": "r²SCAN+rVV10", "starting_structure": "a calculated one from the Alexandria database"}, "values": {"static_permittivity": 10.2, "electronic_permittivity": 7.15, "ionic_permittivity": 3.07, "refractive_index": 2.67, "principal_refractive_indices": [2.663, 2.67, 2.691], "birefringence": 0.028, "reflectance_below_the_gap": 0.208, "electronic_polarisability_Å3_per_formula_unit": 29.0, "static_permittivity_tensor": [[10.2, 0, 0], [0, 9.98, 0], [0, 0, 10.5]], "electronic_permittivity_tensor": [[7.24, 0, 0], [0, 7.09, 0], [0, 0, 7.13]], "born_charges_e": [{"site": "Cd", "mean": 2.18, "tensor": [[2.16, -0.03, -0.02], [0.04, 2.14, 0.02], [0.04, -0.03, 2.25]]}, {"site": "Zn", "mean": 2.09, "tensor": [[2.08, 0, 0], [0, 2.02, 0.05], [0, -0.06, 2.18]]}, {"site": "Te", "mean": -2.03, "tensor": [[-2.06, 0.1, -0.12], [0.02, -1.98, 0.08], [-0.03, 0, -2.05]]}, {"site": "Se", "mean": -2.4, "tensor": [[-2.27, 0, 0], [0, -2.35, 0.16], [0, 0.03, -2.57]]}], "infrared_active_frequencies_cm-1": [32, 47, 56, 56, 60, 60, 69, 113, 121, 123, 129, 134, 143, 147, 150, 150, 157, 161, 164, 168, 181, 185, 196, 205, 211], "permittivity_that_each_adds": [0.0, 0.0, 0.02, 0.02, 0.0, 0.01, 0.04, 0.02, 0.04, 0.04, 0.0, 0.2, 0.61, 0.58, 0.01, 0.08, 0.0, 0.03, 0.0, 0.67, 0.08, 0.15, 0.1, 0.16, 0.18], "other_optical_frequencies_cm-1": [32, 49, 58, 113, 136, 147, 167, 179], "highest_polar_longitudinal_frequency_cm-1": 223}, "ground_state": {"method": "r²SCAN+rVV10", "program": "dft", "energy_above_hull_meV_per_atom": 30, "magnetic_order": "none"}, "notes_on_the_results": {"notes": ["The least direct gap is only 1.32 eV in r²SCAN, whose gaps are usually too narrow, so the electronic permittivity and the figures that follow from it may be too large. In our tests r²SCAN's ε∞ was 7% above measurement in GaAs, but 29% in Cu₂O, whose band edge has d states.", "Of the 3.07 that the ions add to the mean permittivity, 0.67 comes from the vibration at 168 cm⁻¹ (kinetic energy 53% Zn, 29% Te and 11% Se), 0.61 from that at 143 cm⁻¹ (53% Te and 44% Cd) and 0.58 from that at 147 cm⁻¹ (51% Te and 44% Cd). The lowest vibration that adds 0.1 or more is at 134 cm⁻¹ (52% Te and 42% Cd), and adds 0.20. The polar vibrations' mean frequency, weighted by what each adds and taken over inverse squares, is 152 cm⁻¹. That leaves out those under 69 cm⁻¹, which together add only 0.06.", "The lowest optical vibration's kinetic energy is 46% Cd and 40% Te, and the highest one's 58% Se and 41% Zn."]}, "run_times": {"this_property": ["r²SCAN+rVV10 finite-difference Γ-point phonons with their ground state (12 atoms, 72 k-points): 3.7 min on 16 vCPUs (AMD EPYC).", "r²SCAN DFPT permittivity and Born charges with their ground state (12 atoms, 72 k-points, 6×6×6 k-mesh for the density and further k-points of its own for the field's response): 8.9 min on 4 vCPUs (Intel Xeon 6975P-C).", "Together these used 95 vCPU-minutes."]}}